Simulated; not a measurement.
{"formula": "ZrTi2Ni3PdAs4", "space_group": "Pm", "property": "relaxed structure and formation energy", "method": {"name": "r²SCAN", "program": "dft", "known_error": "On compounds other than oxides and halides in our tests, it missed measured formation enthalpies by 0.06 eV per atom and volumes by 1.6% on average. Its competing phases and elements may have used any of our builds. Put on one zero, their energies agreed within 0.13 meV per atom in nine of ten, but about one magnetic run in fifty ended in another state."}, "notes": ["A learned potential took the relaxation's first steps, and DFT finished it. No distortion of lower symmetry was looked for, except any that an order of spins or orbitals brings, so the crystal may be unstable against one.", "The hull is built from a list of measured and predicted phases of these elements, in the same method. Most of those were relaxed by a learned potential and then loosely by DFT, which in a few left the potential's cell as it was.", "In our tests the cohesive energies of 22 transition metals missed by 0.4 eV per atom on average, and a compound carries its elements' errors in proportion.", "The states at the Fermi level are averaged over about 0.1 eV.", "A label such as Ti1 counts that element's sites, in the structure's order.", "The formation energy is relative to ω-Zr (lower in r²SCAN than its usual form), ω-Ti (lower in r²SCAN than its usual form), ferromagnetic fcc Ni, fcc Pd (ferromagnetic in r²SCAN, unlike the real metal; the moments lower that metal by about 10 meV per Pd atom) and black As (not its usual form).", "Our list of phases has no other structure of this formula, so none was compared."], "values": {"formation_energy_eV_per_atom": -0.789, "energy_above_hull_meV_per_atom": 26, "cohesive_energy_eV_per_atom": 4.84, "band_gap_eV": 0.0, "states_at_fermi_level_per_eV_per_atom": 0.18, "unenhanced_sommerfeld_coefficient_mJ_per_K2_per_mol_of_atoms": 0.42, "density_g_per_cm3": 7.46, "volume_Å3_per_atom": 15.56, "magnetic_order": "none", "dimensions_of_bonding": 3, "is_polar": true, "nearest_neighbours_Å": {"Ni–As": 2.31, "Pd–As": 2.49, "Ti–As": 2.51, "Zr–As": 2.72}, "neighbours": {"Zr": "5 As (1 at 2.72, 2 at 2.73 and 2 at 2.83 Å), 4 Ni (1 at 2.83, 2 at 2.88 and 1 at 3.03 Å), 2 Pd at 2.86 Å and 2 Ti at 3.31 Å [1 more As at 3.79 Å]", "Ti1": "5 As (4 at 2.65 and 1 at 2.66 Å), 1 Pd at 2.80 Å, 5 Ni (2 at 2.88, 2 at 2.95 and 1 at 2.97 Å), 2 Ti at 3.21 and 3.29 Å and 2 Zr at 3.31 Å", "Ti2": "5 As (1 at 2.51, 2 at 2.58 and 2 at 2.65 Å), 5 Ni (1 at 2.82, 2 at 2.83 and 2 at 2.90 Å), 1 Pd at 3.10 Å and 2 Ti at 3.21 and 3.29 Å [1 more As at 3.47 Å]", "Ni1": "4 As (2 at 2.31, 1 at 2.36 and 1 at 2.40 Å), 2 Ni at 2.73 Å, 4 Ti (2 at 2.83 and 2 at 2.95 Å) and 1 Zr at 3.03 Å [NiAs₄ tetrahedron, angles 95 to 116°]", "Ni2": "4 As (1 at 2.35, 2 at 2.45 and 1 at 2.57 Å), 2 Pd at 2.69 Å, 1 Zr at 2.83 Å and 4 Ti (2 at 2.88 and 2 at 2.90 Å) [NiAs₄ tetrahedron, angles 94 to 118°]", "Ni3": "4 As (1 at 2.37, 2 at 2.40 and 1 at 2.41 Å), 2 Ni at 2.73 Å, 2 Ti at 2.82 and 2.97 Å and 2 Zr at 2.88 Å", "Pd": "4 As (2 at 2.49, 1 at 2.54 and 1 at 2.64 Å), 2 Ni at 2.69 Å, 2 Ti at 2.80 and 3.10 Å and 2 Zr at 2.86 Å [PdAs₄ tetrahedron, angles 98 to 116°]", "As1": "2 Ni at 2.36 and 2.57 Å, 2 Pd at 2.49 Å and 4 Ti (2 at 2.58 and 2 at 2.65 Å)", "As2": "4 Ni (1 at 2.35 and 3 at 2.40 Å), 4 Ti at 2.65 Å and 1 Zr at 2.72 Å", "As3": "3 Ni (2 at 2.31 and 1 at 2.37 Å), 1 Pd at 2.54 Å, 1 Ti at 2.66 Å and 2 Zr at 2.73 Å", "As4": "3 Ni (1 at 2.41 and 2 at 2.45 Å), 1 Ti at 2.51 Å, 1 Pd at 2.64 Å and 2 Zr at 2.83 Å"}, "shortest_distances_of_other_pairs_Å": {"Zr–Zr": 3.75, "Pd–Pd": 3.75}, "lowest_mixture_of_other_formulas": [{"formula": "Ti3Ni4As4", "space_group": "Pm", "share_of_atoms": 0.667, "formation_energy_eV_per_atom": -0.76, "structure_is_from": "OQMD"}, {"formula": "Zr3Pd4As4", "space_group": "Pm", "share_of_atoms": 0.242, "formation_energy_eV_per_atom": -0.934, "structure_is_from": "OQMD"}, {"formula": "Zr2Ni3As3", "space_group": "Pnma", "share_of_atoms": 0.073, "formation_energy_eV_per_atom": -0.861, "structure_is_from": "OQMD"}, {"formula": "Zr2NiAs2", "space_group": "P6_3/mmc", "share_of_atoms": 0.014, "formation_energy_eV_per_atom": -1.142, "structure_is_from": "the Materials Project"}, {"formula": "ZrPd3", "space_group": "P6_3/mmc", "share_of_atoms": 0.004, "formation_energy_eV_per_atom": -0.847, "structure_is_from": "the Materials Project"}], "energy_above_that_mixture_meV_per_atom": 26}, "structure": {"cell": {"a": 6.236, "b": 3.752, "c": 7.316, "beta": 90.83}, "sites": [["Zr", "1a", 0, 0, 0], ["Ti", "1b", 0.0693, 0.5, 0.3695], ["Ti", "1b", 0.565, 0.5, 0.4952], ["Ni", "1a", 0.3994, 0, 0.2409], ["Ni", "1a", 0.8887, 0, 0.6241], ["Ni", "1b", 0.6847, 0.5, 0.1252], ["Pd", "1b", 0.167, 0.5, 0.7443], ["As", "1a", 0.289, 0, 0.5474], ["As", "1a", 0.776, 0, 0.3159], ["As", "1b", 0.3091, 0.5, 0.0712], ["As", "1b", 0.7502, 0.5, 0.8014]], "relaxed_in": "r²SCAN", "before_relaxation": {"source": "a calculated one from the Open Quantum Materials Database", "space_group": "Pm", "cell": {"a": 6.237, "b": 3.777, "c": 7.369, "beta": 90.73}, "sites": [["Zr", "1a", 0, 0, 0], ["Ti", "1b", 0.0716, 0.5, 0.3691], ["Ti", "1b", 0.5665, 0.5, 0.4935], ["Ni", "1a", 0.3985, 0, 0.2407], ["Ni", "1a", 0.8892, 0, 0.6246], ["Ni", "1b", 0.6856, 0.5, 0.1253], ["Pd", "1b", 0.1709, 0.5, 0.7442], ["As", "1a", 0.2914, 0, 0.5483], ["As", "1a", 0.7783, 0, 0.3165], ["As", "1b", 0.3092, 0.5, 0.0703], ["As", "1b", 0.7483, 0.5, 0.8009]]}}, "notes_on_the_results": {"notes": ["Through its 5 As, Zr shares edges with 2 Zr, 2 Ti, 4 Ni and 2 Pd, and corners with 4 Ti and 8 Ni. Through its 5 As, Ti1 shares edges with 2 Zr, 4 Ti, 5 Ni and 1 Pd, and corners with 4 Ti (Ti–As–Ti 141 to 142°), 5 Ni and 3 Pd. Through its 5 As, Ti2 shares edges with 4 Ti, 5 Ni and 1 Pd, and corners with 4 Zr, 4 Ti (Ti–As–Ti 141 to 142°), 5 Ni and 3 Pd. Through its 4 As, Ni1 shares edges with 1 Zr, 4 Ti and 2 Ni, and corners with 3 Zr, 2 Ti, 4 Ni (Ni–As–Ni 108 to 120°) and 4 Pd. Through its 4 As, Ni2 shares edges with 1 Zr, 4 Ti and 2 Pd, and corners with 3 Zr, 2 Ti and 8 Ni (Ni–As–Ni 100 to 128°). Through its 4 As, Ni3 shares edges with 2 Zr, 2 Ti and 2 Ni, and corners with 2 Zr, 6 Ti, 6 Ni (Ni–As–Ni 103 to 128°) and 2 Pd. Through its 4 As, Pd shares edges with 2 Zr, 2 Ti and 2 Ni, and corners with 6 Ti, 6 Ni and 2 Pd (Pd–As–Pd 98°).", "No lower state came from starting with parallel or opposed spins.", "It has no gap, as the valence and conduction bands overlap, by at least 0.33 eV."]}, "run_times": {"relaxation_and_ground_state": ["The learned potential PET-OMat, first guess at the structure, which DFT may not use (11 atoms): 9 s on 4 vCPUs (AMD EPYC).", "r²SCAN single point, 4 runs (11 atoms): from 25 s (192 k-points, light settings) to 31 s (48 k-points, spin-polarised) on 4 vCPUs (AMD EPYC), summing to 1.8 min.", "r²SCAN single point, 9 runs: from 14 s (11 atoms, 192 k-points, spin-polarised, light settings) to 45 s (22 atoms, 100 k-points, spin-polarised, light settings) on 16 vCPUs (AMD EPYC), summing to 3.6 min.", "r²SCAN relaxation (11 atoms, 216 k-points, 5 steps): 19 s on 16 vCPUs (AMD EPYC).", "r²SCAN single point with band energies, 3 runs (11 atoms, 256 k-points): from 16 s (bands at 39 k-points) to 73 s (bands at 1,232 k-points) on 16 vCPUs (AMD EPYC), summing to 2.0 min.", "r²SCAN single point with band energies (11 atoms, 256 k-points, bands at 11 k-points): 42 s on 4 vCPUs (AMD EPYC).", "Together these used 1.8 vCPU-hours."]}}